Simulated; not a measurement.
{"series": "Splitting the dimer of MCl2(NEtMe), in the gas", "what_changes": "the central atom, M", "about": "These values are gathered from the members' own records, and the series may have further members that aren't given here. A pair of members is compared in the methods that have both. The methods disagree on it if two put it in opposite orders, each by more than any stated margin, and it's otherwise too close to tell if one is within that margin. Signs are counted likewise. A percentage is null where the mean size is within the margin. Agreement between methods doesn't show that they're right.", "quantities": [{"quantity": "the reaction's enthalpy at 298 K, in kJ/mol", "methods_and_checks": ["Single points, in Gaussian bases, on PBE0-D3(BJ) structures, with shared vibrational and spin–orbit terms. CCSD(T) is in a triple-zeta basis, with MP2's correction to quadruple zeta. A member may never have been made. The check that follows covers only the members that are marked as within it. On 20 measured enthalpies of splitting dimers (halides of Li, Na, K, Al, Ga, In, Sn and Fe, and Al2Me6), ωB97M-V is off by a mean of 5 kJ/mol (3.1%), and passes the marks that were set beforehand."], "members": [{"member": "BCl2(NEtMe)", "note": "The dimer is bridged by 2 NEtMe.", "ωB97M-V": 64.1, "PBE0-D3(BJ)": 55.5, "r²SCAN-D4": 43.2, "ωB97M(2)": 66.3, "CCSD(T)": 67.6}, {"member": "AlCl2(NEtMe)", "note": "The dimer is bridged by 2 NEtMe.", "ωB97M-V": 282.8, "PBE0-D3(BJ)": 281.2, "r²SCAN-D4": 274.7, "ωB97M(2)": 279.6, "CCSD(T)": 277.9}, {"member": "GaCl2(NEtMe)", "note": "The dimer is bridged by 2 NEtMe.", "ωB97M-V": 244.0, "PBE0-D3(BJ)": 236.2, "r²SCAN-D4": 237.0, "ωB97M(2)": 247.5, "CCSD(T)": 249.6}, {"member": "InCl2(NEtMe)", "note": "The dimer is bridged by 2 NEtMe.", "ωB97M-V": 251.5, "PBE0-D3(BJ)": 242.4, "r²SCAN-D4": 243.6, "ωB97M(2)": 257.3, "CCSD(T)": 260.0}], "agreement": {"margin": 4.0, "all methods": {"on_each_member's_sign": {"agree": 4, "disagree": 0}, "on_each_pair's_order": {"agree": 6, "disagree": 0}}, "PBE0-D3(BJ) against ωB97M-V": {"on_each_member's_sign": {"agree": 4, "disagree": 0}, "on_each_pair's_order": {"agree": 6, "disagree": 0}, "mean_difference": -6.78, "mean_absolute_difference_as_percent_of_the_mean_size": 3.2, "mean_absolute_difference_in_changes_between_members_as_percent_of_their_mean_size": 3.5}, "r²SCAN-D4 against ωB97M-V": {"on_each_member's_sign": {"agree": 4, "disagree": 0}, "on_each_pair's_order": {"agree": 6, "disagree": 0}, "mean_difference": -11.0, "mean_absolute_difference_as_percent_of_the_mean_size": 5.2, "mean_absolute_difference_in_changes_between_members_as_percent_of_their_mean_size": 6.3}, "ωB97M(2) against ωB97M-V": {"on_each_member's_sign": {"agree": 4, "disagree": 0}, "on_each_pair's_order": {"agree": 6, "disagree": 0}, "mean_difference": 2.08, "mean_absolute_difference_as_percent_of_the_mean_size": 1.7, "mean_absolute_difference_in_changes_between_members_as_percent_of_their_mean_size": 4.3}, "CCSD(T) against ωB97M-V": {"on_each_member's_sign": {"agree": 4, "disagree": 0}, "on_each_pair's_order": {"agree": 6, "disagree": 0}, "mean_difference": 3.17, "mean_absolute_difference_as_percent_of_the_mean_size": 2.7, "mean_absolute_difference_in_changes_between_members_as_percent_of_their_mean_size": 6.4}}}]}